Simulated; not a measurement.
{"formula": "Ag3Mn(PO4)2", "space_group": "P-1", "property": "relaxed structure and formation energy", "method": {"name": "r²SCAN+U (U = 1.7 eV on Mn)", "program": "dft", "known_error": "On oxides and halides with a U in our tests, it missed measured formation enthalpies by 0.03 eV per atom and volumes by 1% on average. Its competing phases and elements may have used any of our builds. Put on one zero, their energies agreed within 0.13 meV per atom in nine of ten, but about one magnetic run in fifty ended in another state."}, "notes": ["A learned potential took the relaxation's first steps, and DFT finished it. No distortion of lower symmetry was looked for, except any that an order of spins or orbitals brings, so the crystal may be unstable against one.", "The hull is built from a list of measured and predicted phases of these elements, in the same method. Most of those were relaxed by a learned potential and then loosely by DFT, which in a few left the potential's cell as it was.", "The energies of the metals with a U, and of O₂, F₂ and Cl₂, each have a shift that is fitted to measured formation enthalpies.", "A label such as Ag1 counts that element's sites, in the structure's order.", "The formation energy is relative to fcc Ag, Mn's fitted energy, black P (measured enthalpies usually start from red P or else from white P, which lies higher) and O₂'s fitted energy.", "Our list of phases has no other structure of this formula, so none was compared.", "Its gap is called direct or indirect in the zone of the magnetic cell, which is twice as large as the crystal's primitive cell and folds its bands.", "In our tests on oxides, the gap in r²SCAN with a U missed measured ones by 0.5 eV on average, and was about as often too wide as too narrow.", "r²SCAN+U can choose the wrong magnetic order, or give one to a crystal that really has none."], "caution": "Some of these results are doubtful; see the notes after them.", "values": {"formation_energy_eV_per_atom": -1.751, "energy_above_hull_meV_per_atom": 0, "band_gap_eV": 1.25, "gap_is_direct": true, "least_direct_gap_eV": 1.25, "density_g_per_cm3": 5.54, "volume_Å3_per_atom": 12.17, "magnetic_order": "antiferromagnetic", "kind_of_order_is_decided_in_this_method": true, "net_moment_μB_per_formula_unit": 0.0, "dimensions_of_bonding": 3, "is_polar": false, "nearest_neighbours_Å": {"P–O": 1.52, "Mn–O": 1.91, "Ag–O": 2.17}, "neighbours": {"Ag1": "4 O (2 at 2.17 and 2 at 2.65 Å, the nearest two 180° apart) and 4 Ag (2 at 2.96 and 2 at 3.16 Å)", "Ag2": "4 O (1 at 2.25, 1 at 2.26 and 2 at 2.65 Å, the nearest two 159° apart) and 3 Ag (1 at 2.96, 1 at 3.00 and 1 at 3.16 Å) [AgO₄, with angles of 74 to 159°; 2 more O at 3.04 to 3.10 Å]", "Mn": "6 O (2 at 1.91, 2 at 1.95 and 2 at 2.25 Å) [MnO₆ octahedron, uneven bonds]", "P": "4 O at 1.52 to 1.56 Å", "O1": "1 P at 1.52 Å and 1 Mn at 1.91 Å (P–O–Mn 151°)", "O2": "1 P at 1.55 Å and 3 Ag (1 at 2.17, 1 at 2.26 and 1 at 2.65 Å)", "O3": "1 P at 1.56 Å, 1 Mn at 1.95 Å (P–O–Mn 127°) and 2 Ag at 2.65 Å", "O4": "1 P at 1.54 Å, 1 Ag at 2.25 Å and 1 Mn at 2.25 Å"}, "shortest_distances_of_other_pairs_Å": {"Ag–Mn": 3.81}, "lowest_mixture_of_other_formulas": [{"formula": "Ag3PO4", "space_group": "C2/c", "share_of_atoms": 0.571, "formation_energy_eV_per_atom": -1.308, "structure_is_by_analogy": true}, {"formula": "MnPO4", "space_group": "P2_1/c", "share_of_atoms": 0.429, "formation_energy_eV_per_atom": -2.34, "structure_is_by_analogy": true}], "energy_above_that_mixture_meV_per_atom": 0}, "structure": {"cell": {"a": 4.773, "b": 5.228, "c": 7.63, "alpha": 83.41, "beta": 85.23, "gamma": 64.31}, "sites": [["Ag", "1a", 0, 0, 0], ["Ag", "2i", 0.3697, 0.3561, 0.1433], ["Mn", "1b", 0, 0, 0.5], ["P", "2i", 0.3537, 0.3035, 0.7011], ["O", "2i", 0.1884, 0.2274, 0.5684], ["O", "2i", 0.2189, 0.2726, 0.8909], ["O", "2i", 0.2935, 0.9079, 0.2976], ["O", "2i", 0.3183, 0.6111, 0.6642]], "relaxed_in": "r²SCAN+U (U = 1.7 eV on Mn)", "before_relaxation": {"source": "a guess, made by putting other elements into another crystal's structure, and relaxing or resizing it with learned potentials", "space_group": "P-1", "cell": {"a": 4.748, "b": 5.206, "c": 7.62, "alpha": 83.83, "beta": 84.8, "gamma": 64.98}, "sites": [["Ag", "1a", 0, 0, 0], ["Ag", "2i", 0.3705, 0.3533, 0.1434], ["Mn", "1b", 0, 0, 0.5], ["P", "2i", 0.3501, 0.307, 0.7005], ["O", "2i", 0.1822, 0.231, 0.5692], ["O", "2i", 0.2121, 0.2786, 0.8904], ["O", "2i", 0.3003, 0.9049, 0.2998], ["O", "2i", 0.3187, 0.6132, 0.6643]]}}, "notes_on_the_results": {"notes": ["Through its 4 O, Ag1 shares edges with 2 Ag, and corners with 2 Ag (Ag–O–Ag 81°), 2 Mn and 4 P. Through its 4 O, Ag2 shares edges with 2 Ag, and corners with 1 Ag (Ag–O–Ag 81°), 2 Mn and 4 P. Through its 6 O, Mn shares corners with 6 Ag and 6 P. Through its 4 O, P shares corners with 6 Ag and 3 Mn.", "The Ag₃PO₄ in the mixture lies 12 meV per atom below a measured form, which is in space group P-43n (COD 1007043).", "The relaxed crystal is itself among the listed phases, one built by analogy with a form of Ag₃InP₂O₈.", "Occupations of the d shells' natural orbitals, out of 1 for each spin, with U = 1.7 eV on Mn: Mn, majority 1.00 × 2, 0.99, 0.98, 0.42 and minority 0.22, 0.12, 0.09, 0.06, 0.05.", "The electrons with a U may settle in several states, and this is the lowest that a search found in this cell."]}, "run_times": {"relaxation_and_ground_state": ["The learned potential PET-OMat, first guess at the structure, which DFT may not use (14 atoms): 8 s on 4 vCPUs (Intel Xeon).", "r²SCAN+U single point, 17 runs (spin-polarised): from 7 s (14 atoms, 75 k-points, light settings) to 32 s (28 atoms, 112 k-points) on 16 vCPUs (AMD EPYC), summing to 4.1 min.", "r²SCAN+U search for the lowest filling of the orbitals, 2 runs (spin-polarised, light settings): 11 s (14 atoms, 18 k-points) and 15 s (28 atoms, 12 k-points) on 4 vCPUs (AMD EPYC).", "r²SCAN+U relaxation (14 atoms, 120 k-points, spin-polarised, 8 steps): 32 s on 16 vCPUs (AMD EPYC).", "r²SCAN+U single point with band energies, 2 runs (28 atoms, 112 k-points, spin-polarised): 57 s (bands at 44 k-points) and 63 s (bands at 151 k-points) on 16 vCPUs (AMD EPYC).", "Together these used 1.8 vCPU-hours."]}}